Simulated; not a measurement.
{"formula": "PbSnBrCl3", "space_group": "Cmcm", "property": "effective masses", "method": {"name": "r²SCAN+rVV10 without spin–orbit coupling or phonons, as the bare bands' conductivity masses, averaged over each edge's carriers at 300 K", "program": "The DFT code and BoltzTraP2 26.3.1", "known_error": "In our tests against HSE06 with spin–orbit coupling, r²SCAN's mean masses were 8% off for the electrons of 12 semiconductors and 13% off for the holes of nine, which were mostly too light."}, "notes": ["The layers lie in the ac plane.", "A carrier's mass is the harmonic mean over directions.", "The distance to the next band is the least at one k-point, among the states within 0.1 eV of the edge.", "Spin–orbit coupling on its heavy atoms can change the masses markedly.", "Values are capped at 50 mₑ. A heavier mass is only rough, and the interpolation's noise can make it far too light.", "Coordinates of k are in the reciprocal axes of the conventional cell.", "The remaining notes are on the crystal's structure and ground state.", "Without spin–orbit coupling, the gap in r²SCAN+rVV10 of a halide of Tl or Pb is typically about 10% too narrow."], "structure": {"cell": {"a": 4.231, "b": 17.057, "c": 11.527}, "sites": [["Pb", "4c", 0, 0.3535, 0.25], ["Sn", "4a", 0, 0, 0], ["Br", "4c", 0, 0.7404, 0.25], ["Cl", "4c", 0, 0.9897, 0.25], ["Cl", "8f", 0, 0.3888, 0.0032]], "relaxed_in": "r²SCAN+rVV10", "starting_structure": "a calculated one from the Alexandria database"}, "values": {"electron_mass_mₑ": 0.42, "electron_masses_by_direction_mₑ": {"along c": 0.15, "along a": 2.4, "along b": "over 50"}, "electron_mass_within_layers_mₑ": 0.28, "electron_density_of_states_mass_mₑ": 2.0, "effective_density_of_conduction_states_at_300_K_per_cm3": 7.2e+19, "conduction_bottom_at": "zone-boundary point k = (0.5, 0.5, 0)", "distance_to_the_next_conduction_band_eV": 0.99, "hole_mass_mₑ": 0.73, "hole_masses_by_direction_mₑ": {"along c": 0.26, "along a": 4.5, "along b": "over 50"}, "hole_mass_within_layers_mₑ": 0.49, "hole_density_of_states_mass_mₑ": 4.3, "effective_density_of_valence_states_at_300_K_per_cm3": 2.2e+20, "valence_top_at": "near k = (0.34, 0, 0)", "distance_to_the_next_valence_band_eV": 0.42}, "ground_state": {"method": "r²SCAN+rVV10", "program": "dft", "energy_above_hull_meV_per_atom": 132, "magnetic_order": "none"}, "notes_on_the_results": {"notes": ["Electrons, whose edge lies at the zone-boundary point k = (0.5, 0.5, 0): 0.15 mₑ along c, 2.42 along a and 230 along b, with a harmonic mean of 0.42. Within the layers the mass runs from 0.15 mₑ along c to 2.42 along a, with a harmonic mean of 0.28. Their density-of-states mass, with all bands and valleys, is 2.01 mₑ. At the edge's own wavevector, the next band lies 1.09 eV higher. Among the states within 0.1 eV of the edge, that vertical distance falls to about 0.99 eV.", "Holes, whose edge lies at a point near k = (0.34, 0, 0): 0.26 mₑ along c, 4.45 along a and 590 along b, with a harmonic mean of 0.73. Within the layers the mass runs from 0.26 mₑ along c to 4.45 along a, with a harmonic mean of 0.49. Their density-of-states mass, with all bands and valleys, is 4.26 mₑ. At the edge's own wavevector, the next band lies 0.70 eV lower. Among the states within 0.1 eV of the edge, that vertical distance falls to about 0.42 eV."]}, "run_times": {"this_property": ["r²SCAN+rVV10 single point with band energies, 6 runs (12 atoms, 24 k-points): from 6 s (bands at 28 k-points) to 27 s (bands at 320 k-points) on 16 vCPUs (Intel Xeon), summing to 98 s.", "r²SCAN+rVV10 single point with band energies (12 atoms, 24 k-points, bands at 2 k-points): 11 s on 4 vCPUs (Intel Xeon).", "BoltzTraP2, band interpolation and Boltzmann transport (12 atoms, 3 bands, 679 irreducible k-points): 10 s on 4 vCPUs (Intel Xeon).", "Together these used 28 vCPU-minutes."]}}